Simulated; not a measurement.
{"formula": "LaIn3", "space_group": "Pm-3m", "property": "phonon-limited electrical resistivity", "method": {"name": "Harmonic phonons and their coupling to the electrons by linear response in r²SCAN, without spin–orbit coupling, and then the Boltzmann equation, whose result our own script scales to the converged plasma energy", "program": "dft", "known_error": "In our tests it gave 0.35 to 1.6 times the measured resistivities of 37 compounds, and typically 0.85 times."}, "notes": ["The mesh of phonons stands for a supercell 14 Å wide. The electrons' smearing of 0.4 eV, with which the phonons were calculated, can hide a weak charge-density wave. For the sums over the Fermi surface, the phonons and their coupling were interpolated onto a much denser mesh.", "The wire is a square one along an edge of the cubic cell, whose walls scatter every electron diffusely. Wires in other directions may differ: in our two tests on cubic metals, they gave up to 7% more in NiAl, and about twice as much in ReO₃.", "In our tests on 20 superconductors, λ in r²SCAN was typically 1.5 times the value inferred from experiment.", "The remaining notes are on the crystal's structure and ground state.", "A real form can lie above another if it is made at high pressure or temperature. DFT can also misrank two forms, as r²SCAN puts rutile above anatase, and hcp Co above bcc."], "caution": "Some of these results are doubtful; see the notes after them.", "values": {"resistivity_300K_microohm_cm": 18, "resistivity_rise_300K_percent_per_K": 0.34, "resistivity_77K_microohm_cm": 3.9, "resistivity_of_8nm_wire_along_best_of_three_axes_300K_microohm_cm": 34, "current_weighted_mean_free_path_300K_nm": 7.4, "drude_lifetime_300K_fs": 7.6, "electronic_thermal_conductivity_by_wiedemann_franz_300K_W_per_m_K": 40, "plasma_energy_eV": 6.0, "root_mean_square_fermi_speed_1e6_m_per_s": 0.79, "states_of_both_spins_at_fermi_level_per_eV_per_atom": 0.58, "electron_phonon_coupling_lambda": 0.58, "transport_electron_phonon_coupling": 0.58, "phonon_energy_below_which_half_of_the_transport_coupling_lies_meV": 9.3, "phonon_energy_below_which_half_of_the_resistivity_at_77K_lies_meV": 8.8}, "measured": ["Measured: electron–phonon coupling constant 0.44 (by McMillan's formula, from Tc and heat capacity).", "Measured: resistivity 15.7 μΩ cm (AuCu3 type, single crystal, 300 K, four-probe dc)."], "structure": {"cell": {"a": 4.767}, "sites": [["La", "1a", 0, 0, 0], ["In", "3c", 0, 0.5, 0.5]], "relaxed_in": "r²SCAN", "starting_structure": "a calculated one from the Materials Project"}, "ground_state": {"method": "r²SCAN", "program": "dft", "energy_above_hull_meV_per_atom": 10, "magnetic_order": "none"}, "notes_on_the_results": {"notes": ["In μΩ cm, the resistivity is 1207 times the transport coupling, λ_tr, over the square of the plasma energy in eV, times 0.99 for how fully 300 K excites the phonons, and times 0.93 for the rest: the current favours the states that scatter least, and the bands change within kT of the Fermi level. The rise with temperature and the value at 77 K are by Ziman's formula, which at 77 K lay 10 to 80% above the full Boltzmann equation in our tests.", "The mean free path isn't scaled to the converged plasma energy, and its convergence with the mesh for the Fermi surface wasn't checked. With an eighth of the points on the mesh for the Fermi surface, the resistivity comes out within 1%, and the wire's differs by under 1%. The full mesh's density of states is within 3% of the converged one. The phonons' own mesh wasn't refined. The phonons were calculated directly at none of the wavevectors that would double the primitive cell, so an instability there could be missed.", "The remaining notes are on the crystal's structure and ground state.", "The crystal lies 10 meV per atom above another structure of this formula, one built by analogy with a form of LaAl₃, in space group P6_3/mmc."]}, "run_times": {"this_property": ["r²SCAN single point (4 atoms, 5×5×5 k-mesh): 3 s on 4 vCPUs (AMD EPYC 9R45).", "r²SCAN relaxation, 2 runs (4 atoms, 4 steps): 11 s (500 k-points) and 11 s (2,048 k-points) on 4 vCPUs.", "r²SCAN DFPT electron–phonon coupling with its ground state, Boltzmann resistivity and Eliashberg equations (4 atoms, 9×9×9 k-mesh, 3×3×3 q-mesh, 20×20×20 fine k- and q-mesh): 2.9 min on 16 vCPUs (AMD EPYC).", "Together these used 48 vCPU-minutes."]}}